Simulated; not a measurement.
{"formula": "Mg4AgIn7", "space_group": "C2/m", "property": "electric field gradients and quadrupole couplings", "method": {"name": "r²SCAN", "program": "dft", "known_error": "In our tests on 74 crystals, 83 quadrupole couplings of various elements lay typically 10% from the measured ones, and within 25% four times in five, though small ones can be far off."}, "notes": ["The gradients are for atoms at rest. Vzz is the tensor's principal value of largest size. A coupling is the size of eQVzz/h, for the isotope's tabulated quadrupole moment Q (Stone, IAEA, INDC(NDS)-0833, 2021). A site's number counts its element's sites in the structure's order.", "Spin–orbit coupling is left out, which can move the gradients at and beside In. In our tests it moved some heavy elements' by next to nothing, and Bi's in Bi₂Se₃ by over half."], "caution": "Some of these results are doubtful; see the notes after them.", "structure": {"cell": {"a": 10.007, "b": 4.457, "c": 12.908, "beta": 107.29}, "sites": [["Mg", "4i", 0.3381, 0, 0.5861], ["Mg", "4i", 0.345, 0, 0.8422], ["Ag", "2a", 0, 0, 0], ["In", "2c", 0, 0, 0.5], ["In", "4i", 0.0042, 0, 0.7578], ["In", "4i", 0.3282, 0, 0.0788], ["In", "4i", 0.3262, 0, 0.3315]], "relaxed_in": "r²SCAN", "starting_structure": "a calculated one from the Alexandria database"}, "values": {"sites": {"Mg1": {"Vzz_1e21_V_per_m2": -0.11, "asymmetry": 0.28, "isotope": "25Mg", "quadrupole_coupling_size_MHz": 0.541, "highest_NQR_line_MHz": 0.16}, "Mg2": {"Vzz_1e21_V_per_m2": -0.22, "asymmetry": 0.06, "isotope": "25Mg", "quadrupole_coupling_size_MHz": 1.06, "highest_NQR_line_MHz": 0.318}, "Ag": {"Vzz_1e21_V_per_m2": null}, "In1": {"Vzz_1e21_V_per_m2": 7.28, "asymmetry": 0.8, "Vzz_axis": "at 76° to its shortest bond (to Mg)", "isotope": "115In", "quadrupole_coupling_size_MHz": 136, "highest_NQR_line_MHz": 21.4}, "In2": {"Vzz_1e21_V_per_m2": -2.54, "asymmetry": 0.74, "Vzz_axis": "along b", "isotope": "115In", "quadrupole_coupling_size_MHz": 47.4, "highest_NQR_line_MHz": 7.54}, "In3": {"Vzz_1e21_V_per_m2": -2.31, "asymmetry": 0.61, "Vzz_axis": "at 50° to its shortest bond (to Mg)", "isotope": "115In", "quadrupole_coupling_size_MHz": 43.1, "highest_NQR_line_MHz": 6.96}, "In4": {"Vzz_1e21_V_per_m2": 1.62, "asymmetry": 0.9, "Vzz_axis": "along its bonds to In and Mg", "isotope": "115In", "quadrupole_coupling_size_MHz": 30.3, "highest_NQR_line_MHz": 4.7}}}, "ground_state": {"method": "r²SCAN", "program": "dft", "energy_above_hull_meV_per_atom": 43, "magnetic_order": "none"}, "notes_on_the_results": {"notes": ["In 10²¹ V/m², Vzz comes out as +0.37 (asymmetry 1.00) at Ag. That isn't given as a value, since it changes much with the k-points.", "At In2, a coarser mesh of k-points changes the gradient by 15%.", "At In3, a coarser mesh of k-points changes the gradient by 25%.", "At In4, a coarser mesh of k-points changes the gradient by 22%.", "By Löwdin's projections, In1's p orbital along the axis of Vzz holds 0.63 electrons, and the two across it 0.91 each on average; In2's p orbital along the axis of Vzz holds 0.83 electrons, and the two across it 0.78 each on average; In3's p orbital along the axis of Vzz holds 0.95 electrons, and the two across it 0.75 each on average. These counts move charge from anions to cations, so they compare only between sites with like neighbours, and to about 0.03 electron. In our tests such counts followed large changes of a gradient, but not always those of about 10%.", "At Mg1 and Mg2, a coarser mesh of k-points may change the gradient by up to a quarter, or by 0.04 × 10²¹ V/m² where it is small.", "Where the asymmetry is near 1, Vzz's sign and axis say little."]}, "run_times": {"this_property": ["r²SCAN single point with electric field gradients, 2 runs (12 atoms): 13 s (400 k-points) and 21 s (735 k-points) on 16 vCPUs (AMD EPYC).", "r²SCAN single point (12 atoms, 400 k-points): 17 s on 16 vCPUs (AMD EPYC).", "Together these used 14 vCPU-minutes."]}}